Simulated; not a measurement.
{"formula": "LiMg(NH3)2(BH4)3", "space_group": "P6_3/m", "property": "electric field gradients and quadrupole couplings", "method": {"name": "r²SCAN", "program": "dft", "known_error": "In our tests on 74 crystals, 83 quadrupole couplings of various elements lay typically 10% from the measured ones, and within 25% four times in five, though small ones can be far off."}, "notes": ["The gradients are for atoms at rest. Vzz is the tensor's principal value of largest size. A coupling is the size of eQVzz/h, for the isotope's tabulated quadrupole moment Q (Stone, IAEA, INDC(NDS)-0833, 2021). A site's number counts its element's sites in the structure's order.", "Our tests had no ²H, and no ¹⁴N in a molecule. Where water or a CH₃, NH₃ or NH₄ group turns, a measured coupling is an average, and can be far smaller.", "The remaining notes are on the crystal's structure and ground state.", "The gap in r²SCAN is typically 20 to 30% too narrow, by our tests."], "values": {"sites": {"Li": {"Vzz_1e21_V_per_m2": 0.0}, "Mg": {"Vzz_1e21_V_per_m2": -3.19, "asymmetry": 0.0, "isotope": "25Mg", "quadrupole_coupling_size_MHz": 15.3, "highest_NQR_line_MHz": 4.6}, "B": {"Vzz_1e21_V_per_m2": 0.183, "asymmetry": 0.03, "Vzz_axis": "at right angles to c", "isotope": "11B", "quadrupole_coupling_size_MHz": 0.18, "highest_NQR_line_MHz": 0.09}, "N": {"Vzz_1e21_V_per_m2": -6.51, "asymmetry": 0.0, "isotope": "14N", "quadrupole_coupling_size_MHz": 3.22, "highest_NQR_line_MHz": 2.41}, "H1": {"Vzz_1e21_V_per_m2": 1.69, "asymmetry": 0.19, "isotope": "2H", "quadrupole_coupling_size_MHz": 0.117, "highest_NQR_line_MHz": 0.093}, "H2": {"Vzz_1e21_V_per_m2": 1.77, "asymmetry": 0.16, "isotope": "2H", "quadrupole_coupling_size_MHz": 0.122, "highest_NQR_line_MHz": 0.096}, "H3": {"Vzz_1e21_V_per_m2": 1.96, "asymmetry": 0.09, "isotope": "2H", "quadrupole_coupling_size_MHz": 0.135, "highest_NQR_line_MHz": 0.105}, "H4": {"Vzz_1e21_V_per_m2": 3.47, "asymmetry": 0.09, "isotope": "2H", "quadrupole_coupling_size_MHz": 0.24, "highest_NQR_line_MHz": 0.185}}}, "structure": {"cell": {"a": 7.776, "c": 7.846}, "sites": [["Li", "2b", 0, 0, 0], ["Mg", "2c", "1/3", "2/3", 0.25], ["B", "6h", 0.0566, 0.3061, 0.25], ["N", "4f", "1/3", "2/3", 0.5205], ["H", "6h", 0.0313, 0.4497, 0.25], ["H", "6h", 0.1247, 0.7675, 0.25], ["H", "12i", 0.0223, 0.7882, 0.6216], ["H", "12i", 0.2271, 0.6922, 0.5698]], "relaxed_in": "r²SCAN", "starting_structure": "a calculated one from the Alexandria database"}, "ground_state": {"method": "r²SCAN", "program": "dft", "energy_above_hull_meV_per_atom": 0, "magnetic_order": "none"}, "notes_on_the_results": {"notes": ["Among the atoms of B, Vzz lies along 3 different directions.", "By Löwdin's projections, B's p orbital along the axis of Vzz holds 0.95 electrons, and the two across it 0.95 each on average. These counts move charge from anions to cations, so they compare only between sites with like neighbours, and to about 0.03 electron. In our tests an imbalance of under 0.2 electron followed the gradient poorly.", "At Li, Vzz is under 0.005 in size, and is counted as zero."]}, "run_times": {"this_property": ["r²SCAN single point with electric field gradients (50 atoms, 5×5×5 k-mesh): 3 s on 16 vCPUs (AMD EPYC).", "r²SCAN single point (50 atoms, 5×5×5 k-mesh): 5 s on 16 vCPUs (AMD EPYC).", "Together these used 2.1 vCPU-minutes."]}}